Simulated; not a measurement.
{"material": "amorphous SiO₂/largely crystalline HfO₂ with an oxide layer of 75% Ga and 25% Nd", "family": "dipole layers between amorphous silica and largely crystalline hafnia", "design": {"dopant": "Ga", "codopant": "Nd", "share": 25}, "added_cations_1e14_per_cm2": {"Ga": 5.44, "Nd": 1.81}, "method": "Learned potentials made this structure. NEP89 quenched the two films, and PET-MAD relaxed them, and then, with every mass set to 25 u, melted the middle of the stack at 5000 K, held it at 3200 K for 4.5 ps, cooled it to 1400 K in 9 ps and then to 100 K, and relaxed it. r²SCAN in our DFT code at 500 eV (PAW, Γ point, dipole correction) then relaxed it for up to 12 steps, towards 0.12 eV/Å. Atoms tagged 0 stayed where the potentials put them, and those tagged 2 moved as one body. The undoped stacks' and crystalline oxides' values were calculated beforehand in our DFT code, with the same PAW files. A threshold shift is the vacuum step of a blank, which is the same stack with a layer of HfO₂, less this stack's. The learned potential is poor for open 4f shells, so it melted La in place of Nd, and only the DFT relaxation tells the two apart. There Nd is trivalent, with its 4f electrons held in the core, so their levels are left out of the gap.", "check_against_measurements": "This method missed its check: for six elements, differences between mean shifts were 0.32 V off, where 0.25 was allowed and predicting no change gives 0.44. That supports a large change's direction, and not its size. The other quantities are unchecked. No measured shift was compared for Ga. No measured shift was compared for Nd.", "limits": "There is no silicon channel, gate metal or fixed charge, and the layer was put at the interface by hand. The potentials have no explicit long-range electrostatics. PET-MAD's energies favour large dipoles more than r²SCAN's do, so it probably exaggerates differences between layers. The slab's free faces can set its gap. The melt's height is fixed by an assumed volume for each oxide, which the added thickness mostly repeats.", "note": "This is one small glass. Its step scatters from glass to glass by 0.6 to 1.2 V, depending on the layer, so only the mean of many is a prediction. A state's shares are as our DFT code divides it among the atoms, and another division would give other shares.", "caution": "Some of these results are doubtful; see the notes after them.", "zero_of_the_shifts": "The blank only adds HfO₂ to HfO₂, which should shift nothing, yet its vacuum step lies 0.26 ± 0.05 V from that of the stack with no layer, for an unknown cause. So the zero of these shifts is unsure by about that much, and those from the blank were mostly more negative than the measured ones. This layer's mean shift is negative from the blank and positive from the stack with no layer, so the calculation doesn't show which way it moves a threshold.", "threshold_shift_of_all_cells_V": {"mean": -0.177, "standard_error": 0.075, "cells": 128, "mean_from_the_stack_with_no_layer": 0.088}, "r2SCAN": {"vacuum_step_hafnia_less_silica_eV": -0.932, "slab_gap_eV": 3.932, "highest_filled_state_shares": {"O": 0.95, "Si": 0.0, "Hf": 0.04, "Ga": 0.0, "Nd": 0.0}, "lowest_empty_state_shares": {"O": 0.56, "Si": 0.14, "Hf": 0.01, "Ga": 0.27, "Nd": 0.01}, "threshold_shift_V": -0.964, "largest_force_left_eV_per_angstrom": 0.086, "dopants": {"Ga": {"effective_coordination_number": 4.22, "oxygen_bond_angstrom": 1.872, "share_of_its_oxygens_on_Si": 0.7, "share_of_its_oxygens_on_Hf": 0.43}, "Nd": {"effective_coordination_number": 5.25, "oxygen_bond_angstrom": 2.349, "share_of_its_oxygens_on_Si": 0.45, "share_of_its_oxygens_on_Hf": 0.55}}, "Si_O_Si_bridges": 38, "oxygens_on_one_Si": 20, "O_O_bonds": 0}, "structure_from_the_learned_potentials": {"cell_angstrom": [10.5, 10.5, 29.0], "elements": "O O O O Si Si O Si Si Si Si O O Si O O O O Si O O O Si O O O Si Si O Si Si Si Si O O O O Si O O O Si O Si O O O O Si O O O O O O Si Si O Si O O O O O Si O O O O Si O O Hf O O O O O O O O O O O O O O Hf O Hf O Hf O O Hf O O O O O Hf Hf O Hf O O O O O Hf O Hf Hf Hf O Hf O Hf O Hf O O O O O O Hf Hf Hf O Hf O O O Hf Hf Hf O O O O Hf Hf O O Ga Ga O Ga O O O Ga O Nd O Nd Ga O O O Ga O O", "tags": "11100110101111110100100100100100010101110111101110000011010011101010010111211112112221122211221212112121222222211222121212121112221211212112111211111111111111111111", "positions_angstrom": [[1.335, 3.178, 10.716], [0.612, 0.412, 17.899], [5.972, 3.949, 17.883], [1.158, 9.436, 7.398], [10.282, 9.322, 8.205], [5.434, 3.556, 13.9], [4.174, 10.219, 13.325], [3.871, 9.848, 6.713], [1.034, 1.91, 11.719], [7.702, 5.45, 6.664], [4.68, 10.481, 9.235], [3.916, 6.715, 10.87], [1.388, 5.885, 11.058], [7.687, 3.97, 11.997], [1.69, 0.067, 14.428], [8.933, 1.374, 14.845], [6.388, 6.367, 6.465], [2.153, 8.405, 11.753], [8.786, 3.986, 9.057], [4.925, 8.612, 6.543], [10.22, 4.634, 9.375], [4.45, 1.598, 9.034], [5.206, 7.167, 7.226], [10.238, 9.33, 12.786], [5.641, 7.363, 8.791], [8.546, 9.056, 5.625], [1.834, 6.435, 14.462], [4.771, 2.083, 7.521], [7.656, 3.997, 5.93], [1.196, 4.637, 10.022], [1.164, 9.407, 5.787], [3.706, 4.853, 8.121], [9.131, 0.048, 6.028], [4.912, 4.989, 9.297], [3.899, 6.18, 7.185], [7.945, 3.659, 10.407], [9.299, 10.493, 7.657], [7.614, 1.734, 13.958], [10.17, 1.021, 11.309], [1.27, 7.965, 14.635], [9.624, 7.906, 7.744], [9.791, 9.945, 11.239], [2.825, 6.322, 13.209], [5.594, 9.967, 14.129], [6.233, 10.067, 8.871], [0.422, 7.996, 5.378], [4.662, 9.787, 10.706], [6.447, 7.163, 10.974], [5.254, 6.407, 10.064], [3.931, 3.467, 7.289], [6.352, 2.299, 7.389], [4.395, 0.877, 6.478], [0.125, 0.099, 5.321], [2.744, 9.601, 5.528], [6.139, 8.476, 14.066], [0.62, 9.403, 14.214], [9.46, 7.758, 6.108], [8.226, 9.367, 11.192], [7.792, 2.586, 6.735], [8.871, 6.288, 5.888], [6.572, 2.696, 14.727], [6.842, 0.383, 13.518], [8.336, 5.358, 12.438], [8.246, 1.367, 5.745], [2.539, 6.848, 11.688], [8.867, 2.793, 7.946], [2.269, 0.905, 11.572], [2.251, 5.004, 8.82], [7.91, 5.144, 8.27], [9.789, 5.537, 15.258], [3.472, 9.816, 8.3], [10.438, 9.384, 9.835], [1.791, 2.261, 17.955], [3.078, 2.685, 16.228], [1.462, 9.493, 23.676], [10.025, 9.51, 15.513], [3.195, 9.543, 20.084], [8.637, 3.952, 18.117], [5.711, 5.973, 19.644], [6.705, 5.994, 23.679], [5.663, 9.512, 19.881], [3.131, 5.995, 19.984], [1.777, 7.742, 21.859], [9.52, 9.498, 23.627], [9.517, 6.002, 23.634], [0.702, 7.988, 17.845], [10.375, 5.997, 16.716], [5.558, 0.745, 23.248], [4.307, 4.252, 21.666], [8.149, 5.998, 22.157], [8.611, 8.12, 17.839], [4.62, 7.684, 19.535], [4.307, 0.745, 21.661], [7.033, 4.247, 21.863], [3.402, 1.163, 14.83], [7.032, 0.746, 21.863], [0.491, 6.099, 19.622], [4.263, 6.005, 23.624], [8.499, 6.08, 19.919], [3.63, 4.908, 17.822], [5.561, 4.246, 23.251], [4.534, 0.811, 19.54], [7.031, 7.746, 21.866], [4.598, 4.28, 19.507], [1.78, 0.745, 21.859], [9.559, 0.746, 21.673], [9.519, 2.496, 23.628], [6.706, 9.496, 23.679], [1.778, 4.249, 21.854], [2.895, 9.494, 22.143], [4.264, 9.497, 23.616], [9.806, 0.665, 19.608], [1.982, 9.457, 18.523], [0.315, 0.744, 23.254], [9.558, 4.249, 21.674], [5.557, 7.746, 23.252], [0.494, 5.571, 14.157], [0.315, 4.245, 23.255], [3.178, 7.83, 18.105], [0.312, 7.743, 23.257], [1.149, 4.176, 18.169], [1.461, 5.991, 23.677], [0.468, 9.455, 19.952], [1.462, 2.498, 23.67], [5.715, 2.504, 19.923], [3.168, 2.545, 19.712], [7.164, 2.466, 18.474], [2.898, 5.996, 22.146], [8.147, 9.496, 22.155], [4.264, 2.497, 23.615], [10.001, 4.233, 19.512], [6.706, 2.496, 23.675], [8.371, 9.514, 19.996], [3.145, 0.578, 17.984], [8.149, 2.496, 22.154], [9.788, 7.733, 19.591], [2.896, 2.498, 22.141], [6.025, 0.774, 18.076], [8.41, 2.3, 20.066], [9.56, 7.743, 21.673], [0.424, 2.335, 19.6], [1.924, 6.091, 18.128], [7.033, 9.536, 18.42], [4.307, 7.745, 21.663], [8.247, 2.603, 12.736], [9.826, 0.712, 16.442], [6.652, 8.924, 10.215], [4.167, 2.561, 13.688], [3.187, 9.889, 11.826], [0.473, 2.164, 16.207], [9.126, 4.108, 15.121], [5.015, 0.188, 15.488], [3.711, 4.439, 16.071], [8.549, 0.718, 17.832], [7.223, 5.908, 17.802], [8.796, 6.863, 15.12], [7.88, 7.495, 12.998], [10.267, 2.779, 14.598], [6.086, 4.018, 12.464], [0.861, 2.522, 13.21], [2.488, 5.901, 15.839], [9.867, 7.862, 16.491], [5.964, 7.944, 17.918], [5.027, 4.771, 14.887]]}, "structure_after_r2SCAN": {"cell_angstrom": [10.5, 10.5, 29.0], "elements": "O O O O Si Si O Si Si Si Si O O Si O O O O Si O O O Si O O O Si Si O Si Si Si Si O O O O Si O O O Si O Si O O O O Si O O O O O O Si Si O Si O O O O O Si O O O O Si O O Hf O O O O O O O O O O O O O O Hf O Hf O Hf O O Hf O O O O O Hf Hf O Hf O O O O O Hf O Hf Hf Hf O Hf O Hf O Hf O O O O O O Hf Hf Hf O Hf O O O Hf Hf Hf O O O O Hf Hf O O Ga Ga O Ga O O O Ga O Nd O Nd Ga O O O Ga O O", "tags": "11100110101111110100100100100100010101110111101110000011010011101010010111211112112221122211221212112121222222211222121212121112221211212112111211111111111111111111", "positions_angstrom": [[1.281, 3.075, 10.608], [0.494, 0.192, 17.732], [5.857, 3.735, 17.704], [1.158, 9.436, 7.398], [10.282, 9.322, 8.205], [5.296, 3.294, 13.738], [4.068, 9.901, 13.311], [3.871, 9.848, 6.713], [1.0, 1.804, 11.622], [7.702, 5.45, 6.664], [4.673, 10.484, 9.236], [3.854, 6.72, 10.79], [1.358, 5.785, 11.051], [7.561, 3.821, 11.927], [1.603, -0.125, 14.327], [8.826, 1.154, 14.668], [6.388, 6.367, 6.465], [2.05, 8.324, 11.684], [8.786, 3.986, 9.057], [4.925, 8.612, 6.543], [10.208, 4.645, 9.359], [4.45, 1.598, 9.034], [5.206, 7.167, 7.226], [10.14, 9.158, 12.707], [5.641, 7.363, 8.791], [8.546, 9.056, 5.625], [1.752, 6.253, 14.338], [4.771, 2.083, 7.521], [7.656, 3.997, 5.93], [1.185, 4.57, 9.99], [1.164, 9.407, 5.787], [3.706, 4.853, 8.121], [9.131, 0.048, 6.028], [4.914, 4.978, 9.288], [3.899, 6.18, 7.185], [7.911, 3.591, 10.347], [9.299, 10.493, 7.657], [7.504, 1.541, 13.8], [10.12, 0.914, 11.274], [1.159, 7.768, 14.53], [9.624, 7.906, 7.744], [9.734, 9.845, 11.2], [2.809, 6.242, 13.136], [5.543, 9.752, 14.034], [6.215, 10.071, 8.861], [0.422, 7.996, 5.378], [4.639, 9.758, 10.69], [6.388, 7.133, 10.983], [5.223, 6.398, 10.054], [3.931, 3.467, 7.289], [6.352, 2.299, 7.389], [4.395, 0.877, 6.478], [0.125, 0.099, 5.321], [2.744, 9.601, 5.528], [6.176, 8.297, 14.024], [0.532, 9.212, 14.123], [9.46, 7.758, 6.108], [8.177, 9.266, 11.123], [7.792, 2.586, 6.735], [8.871, 6.288, 5.888], [6.469, 2.502, 14.587], [6.703, 0.216, 13.327], [8.141, 5.217, 12.42], [8.246, 1.367, 5.745], [2.491, 6.786, 11.636], [8.867, 2.793, 7.946], [2.235, 0.804, 11.445], [2.251, 5.004, 8.82], [7.91, 5.144, 8.27], [9.702, 5.335, 15.055], [3.472, 9.816, 8.3], [10.429, 9.31, 9.821], [1.67, 2.039, 17.794], [2.988, 2.484, 16.1], [1.349, 9.257, 23.488], [9.919, 9.306, 15.385], [3.084, 9.329, 19.889], [8.528, 3.732, 17.946], [5.601, 5.733, 19.51], [6.592, 5.759, 23.491], [5.547, 9.274, 19.692], [3.018, 5.762, 19.804], [1.664, 7.507, 21.671], [9.407, 9.262, 23.438], [9.403, 5.766, 23.446], [0.58, 7.769, 17.662], [10.266, 5.764, 16.529], [5.444, 0.509, 23.059], [4.194, 4.016, 21.478], [8.036, 5.762, 21.969], [8.481, 7.854, 17.664], [4.497, 7.444, 19.351], [4.194, 0.509, 21.473], [6.919, 4.011, 21.675], [3.348, 0.906, 14.81], [6.918, 0.51, 21.675], [0.373, 5.878, 19.432], [4.15, 5.769, 23.436], [8.388, 5.854, 19.741], [3.532, 4.709, 17.66], [5.448, 4.011, 23.063], [4.42, 0.578, 19.347], [6.918, 7.511, 21.677], [4.483, 4.047, 19.333], [1.667, 0.509, 21.671], [9.446, 0.511, 21.485], [9.406, 2.26, 23.44], [6.592, 9.261, 23.491], [1.664, 4.013, 21.665], [2.782, 9.258, 21.955], [4.151, 9.262, 23.428], [9.68, 0.436, 19.428], [1.862, 9.228, 18.343], [0.201, 0.509, 23.066], [9.445, 4.013, 21.486], [5.443, 7.51, 23.063], [0.437, 5.373, 13.978], [0.202, 4.01, 23.066], [3.057, 7.602, 17.932], [0.199, 7.508, 23.069], [1.045, 3.949, 17.999], [1.348, 5.756, 23.489], [0.354, 9.223, 19.776], [1.348, 2.263, 23.482], [5.602, 2.276, 19.74], [3.056, 2.303, 19.512], [7.041, 2.244, 18.289], [2.784, 5.76, 21.958], [8.034, 9.261, 21.967], [4.151, 2.261, 23.427], [9.896, 4.006, 19.328], [6.592, 2.26, 23.487], [8.253, 9.281, 19.8], [3.037, 0.334, 17.749], [8.036, 2.26, 21.965], [9.681, 7.512, 19.41], [2.783, 2.262, 21.953], [5.908, 0.544, 17.911], [8.288, 2.056, 19.873], [9.446, 7.508, 21.485], [0.306, 2.105, 19.423], [1.8, 5.866, 17.937], [6.9, 9.292, 18.233], [4.193, 7.509, 21.475], [8.142, 2.434, 12.602], [9.71, 0.501, 16.281], [6.585, 8.895, 10.191], [4.072, 2.236, 13.569], [3.117, 9.784, 11.765], [0.353, 1.955, 16.054], [9.027, 3.914, 14.917], [5.018, -0.013, 15.403], [3.618, 4.232, 15.923], [8.424, 0.493, 17.642], [7.107, 5.683, 17.766], [8.745, 6.684, 14.898], [7.868, 7.396, 12.867], [10.161, 2.574, 14.452], [5.944, 3.754, 12.301], [0.813, 2.411, 13.104], [2.383, 5.693, 15.708], [9.746, 7.624, 16.323], [5.842, 7.685, 17.753], [4.846, 4.534, 14.658]]}, "notes_on_the_results": {"known_limit": "Where our DFT code holds a lanthanide's 4f shell in the core, it uses pslibrary's PAW files with an added f projector. That projector was set by agreement with VASP, so a repeat in VASP isn't wholly independent. "}, "run_times": ["melt and quench of 2 cells with the learned potential PET-MAD, 64 runs (164 atoms): 2,640 to 5,559 s each on 4 vCPUs (AMD EPYC, Intel Xeon).", "r²SCAN relaxation in our DFT code, 128 runs (164 atoms): 117 to 1,167 s each on 16 vCPUs (AMD EPYC, Intel Xeon).", "HSE06 single point in our DFT code, 4 runs (164 atoms): 481 to 775 s each on 16 vCPUs (AMD EPYC, Intel Xeon)."]}